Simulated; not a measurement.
{"conductor": "NiAl (CsCl type)", "fault": "a fault with a vector of about [0.7 -0.7 0.5], which began as the antiphase boundary on (1 1 0), with the vector 1/2[1 -1 1]", "series": ["Planar faults in NiAl (CsCl type)", "The antiphase boundary on (1 1 0), with the vector 1/2[1 -1 1], in CsCl type conductors"], "method_of_the_energies": "Plane-wave PAW DFT in our DFT code, at 0 K, without vibrations or spin–orbit coupling. The periodic cell has 36 atoms, and two faults about 18 Å apart, which an inversion makes alike. r²SCAN relaxed its atoms (to 0.015 eV/Å, on a coarser mesh, and without the program's test for saddles) and its third vector. The energies are single points on a mesh of 1,040 k-points in the whole zone, in 2 layers along the normal, with a Gaussian smearing of 0.15 eV extrapolated to none, and with the search for lower electronic states on. Those in PBEsol and RPBE are on r²SCAN's structures, scaled evenly to each method's own bulk volume. The plane waves fade out smoothly around 480 eV in r²SCAN, 450 eV in PBEsol and 450 eV in RPBE. The fault's energy is the excess over the perfect crystal, on the same k-points in the plane, so that much of their error cancels.", "method_of_the_resistance": "Landauer transmission at zero bias between two semi-infinite perfect crystals, from plane-wave PAW DFT in our DFT code, in r²SCAN, PBEsol and LAK (the meta-GGA of Lebeda, Aschebrock and Kümmel), all on one structure. The junction's potential comes from a slab of 48 atoms, with about 15 Å or more of each crystal, k-points that span 38 Å or more, a Gaussian smearing of 0.1 eV and no search for lower electronic states. The program then solved that slab again with Fermi–Dirac occupations at 300 K, on k-points that it chose for an error of 2% in the resistance (468 inequivalent ones in r²SCAN, where the table of runs counts the first run's). Each crystal's potential comes from a bulk run of its own. The plane waves fade out smoothly around 480 eV in r²SCAN, 360 eV in PBEsol and 570 eV in LAK. The conductance per area, G, is averaged over the electrons' energies at 300 K, with the atoms at rest, and is summed over 1,099 inequivalent k-points in r²SCAN, which the program refined. With G₁ and G₂ the perfect crystals' ballistic conductances, the specific resistance is 1/G − (1/G₁ + 1/G₂)/2, a formula that takes the arriving electrons' directions to be randomised. 1 fΩ m² is 10⁻¹⁵ Ω m². The junction is one fault of the periodic cell, cut midway to the next on each side, and not relaxed again.", "structure_found_by": "The crystal above a plane was moved by the vector. r²SCAN relaxed that from a shaken start, in its smallest repeat. So it's the sharp fault, with no search for a wider or rebuilt one.", "tests": "For four faults in Cu, Ru and NiAl, a cell about 1.5 times as long, on finer meshes, changed the energy by under 1% and the resistance by under 3%. On 15 ordered grain boundaries in 11 conductors, 25 Å of each crystal in the slab changed the resistance by at most 0.5%. As a second code, SIESTA with TBtrans repeated 21 of our smaller general boundaries and faults in PBEsol, on the same structures and by the same formula. Of those, 9 had guests, and all were drawn at random. Our DFT code's whole resistance differed from SIESTA's by a median 0.9%, and by at most 19%.", "lab_check": "We found no usable measurement of the resistance of a boundary or fault in such a compound. On elemental metals' clean boundaries this method missed its lab check, as in earlier studies, since real polycrystals resisted up to several times as much. These energies haven't been compared with measurements.", "geometry": {"r²SCAN_lattice_constants_A": [2.864, 2.864, 2.864], "further_slide_as_it_relaxed_A": 0.8}, "doubts": ["Some of these results are doubtful; see the notes after them."], "energy_J_m2": {"r²SCAN": 0.548, "PBEsol": 0.516, "RPBE": 0.448}, "resistance": {"r²SCAN": {"specific_resistance_fOhm_m2": 0.368, "conductance_per_fOhm_m2": 0.7463, "perfect_crystal's_ballistic_conductance_per_fOhm_m2": 1.03, "percent_of_channels_reflected": 27.4, "program's_estimate_of_the_k_sum's_error_in_the_conductance_percent": 1.1}, "PBEsol": {"specific_resistance_fOhm_m2": 0.344, "conductance_per_fOhm_m2": 0.762, "perfect_crystal's_ballistic_conductance_per_fOhm_m2": 1.03, "percent_of_channels_reflected": 26.2, "program's_estimate_of_the_k_sum's_error_in_the_conductance_percent": 1.1}, "LAK": {"specific_resistance_fOhm_m2": 0.407, "conductance_per_fOhm_m2": 0.7245, "perfect_crystal's_ballistic_conductance_per_fOhm_m2": 1.03, "percent_of_channels_reflected": 29.5, "program's_estimate_of_the_k_sum's_error_in_the_conductance_percent": 1.2}}, "its_range_across_methods_as_percent_of_their_mean": 16.9, "resistivity_that_one_such_fault_across_a_line_every_10_nm_would_add_uOhm_cm": {"r²SCAN": 3.68, "PBEsol": 3.44, "LAK": 4.07}, "copper_by_the_same_methods": {"of": "the mean of six asymmetric high-angle grain boundaries", "specific_resistance_fOhm_m2": {"r²SCAN": 0.185, "PBEsol": 0.184, "LAK": 0.19}, "this_one's_over_that": {"r²SCAN": 2.0, "PBEsol": 1.9, "LAK": 2.1}}, "the_fault": {"about": "In r²SCAN, against the perfect crystal with as many atoms. An atom is disturbed if its dozen or so nearest neighbours lie, as a root mean square, over 0.25 Å from their places on either side, where one of the wrong element counts as missing.", "repeat's_area_A2": 11.6, "excess_volume_A3_per_A2": 0.09, "disturbed_atoms_per_nm2": 34.5, "thickness_of_their_layer_A": 2.2, "change_in_pairs_within_2.67_A_per_nm2": {"Al–Al": 0.0, "Al–Ni": -17.2, "Ni–Ni": 0.0}, "shortest_distances_A": {"Al–Al": {"here": 2.73, "in_the_bulk": 2.86}, "Al–Ni": {"here": 2.45, "in_the_bulk": 2.48}, "Ni–Ni": {"here": 2.67, "in_the_bulk": 2.86}}, "roomiest_hole's_distance_to_its_atoms_A": {"here": 1.78, "in_the_bulk": 1.6}}, "structure": {"repeat_in_the_plane_A": [[2.8638, 0.0, 0.0], [0.0, 4.05, 0.0]], "lower_crystal": {"fills_the_heights_below_A": -1.012, "vectors_A": [[-2.8638, 0.0, 0.0], [0.0, -4.05, 0.0], [0.0, 2.025, 2.025]], "atoms_A": [["Ni", 2.864, 2.025, -2.025], ["Al", 1.432, 2.025, 0.0]]}, "atoms_between_A": [["Al", 1.432, 2.025, 0.0], ["Ni", 0.0, 0.0, 0.0], ["Ni", 0.0, 2.032, 2.018], ["Al", 1.432, 0.006, 2.028], ["Al", 1.432, 2.034, 4.044], ["Ni", 0.0, 0.014, 4.06], ["Ni", 0.0, 2.018, 6.07], ["Al", 1.432, 4.042, 6.085], ["Al", 1.432, 2.019, 8.058], ["Ni", 0.0, 4.038, 8.094], ["Ni", 1.433, 3.27, 10.218], ["Al", 0.001, 1.239, 10.253], ["Al", 0.001, 3.265, 12.226], ["Ni", 1.433, 1.24, 12.241], ["Ni", 1.433, 3.243, 14.252], ["Al", 0.001, 1.223, 14.267], ["Al", 0.001, 3.251, 16.283], ["Ni", 1.433, 1.226, 16.293], ["Al", 0.001, 1.232, 18.312], ["Ni", 1.433, 3.257, 18.312]], "upper_crystal": {"fills_the_heights_above_A": 19.324, "vectors_A": [[-2.8638, 0.0, 0.0], [0.0, -4.05, 0.0], [0.0, 2.025, 2.025]], "atoms_A": [["Ni", 1.433, 1.232, 16.287], ["Al", 0.001, 1.232, 18.312]]}}, "notes_on_the_results": {"doubts": ["Its two sides slid by a further 0.8 Å, so its vector is now about [0.7 -0.7 0.5] in the conventional cell's three vectors, and its values aren't those of the ideal antiphase boundary."]}, "run_times": ["r²SCAN relaxation of the bulk, in our DFT code (2 atoms): 6 s on 16 vCPUs (AMD EPYC).", "r²SCAN relaxation of the faulted cell, in our DFT code (36 atoms): 50 s on 16 vCPUs (AMD EPYC).", "r²SCAN single points of the grains' perfect crystals, in our DFT code, 2 runs (2 atoms): 7 to 19 s each on one H200.", "r²SCAN single point of the bicrystal, in our DFT code (36 atoms): 369 s on 16 vCPUs (AMD EPYC).", "PBEsol relaxation of the bulk, in our DFT code (2 atoms): 6 s on 16 vCPUs (AMD EPYC).", "PBEsol single point of the bicrystal, in our DFT code, in which at least one calculation stopped for want of memory: 202 s on 16 vCPUs (AMD EPYC).", "PBEsol single point of the bicrystal, in our DFT code (36 atoms): 141 s on 32 vCPUs (AMD EPYC).", "PBEsol single points of the grains' perfect crystals, in our DFT code (2 atoms): 20 s on one H200.", "RPBE relaxation of the bulk, in our DFT code (2 atoms): 6 s on 16 vCPUs (AMD EPYC).", "RPBE single point of the bicrystal, in our DFT code (36 atoms): 250 s on 16 vCPUs (AMD EPYC).", "RPBE single points of the grains' perfect crystals, in our DFT code (2 atoms): 17 s on one H200.", "r²SCAN transmission in our DFT code (48 atoms): 48 s on one H200.", "PBEsol transmission in our DFT code (48 atoms): 42 s on one H200.", "LAK transmission in our DFT code (48 atoms): 62 s on one H200."]}